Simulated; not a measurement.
{"formula": "WOF3", "space_group": "P2_12_12_1", "property": "dielectric response", "method": {"name": "r²SCAN+U (U = 3 eV on W) finite displacements for the vibrations and the Born charges, by forces and Berry phases, and HSE06 perturbation theory for the electronic permittivity, at 0 K, in its magnetic order", "program": "dft", "known_error": "In our tests of this method on magnetic insulators in which HSE06 gave a value, most of them with a U, the electronic permittivity was typically 5% from the measured one (12 crystals, whose mean errors reached 10%), and the static one typically 7% (15, many measured at room temperature, whose mean errors reached 21%), but no tested crystal had a moment on a 4d or 5d metal."}, "notes": ["Perturbation theory here doesn't take r²SCAN with spin, so the electronic permittivity is HSE06's, on the same structure.", "The indices and the reflectance, at normal incidence, hold well below the gap and above the vibrations, and the polarisability is by Clausius and Mossotti's relation. A single permittivity is a mean over directions, and the single index and the reflectance follow from the mean electronic permittivity. The principal indices are listed lowest first, and the birefringence is their spread.", "Tensors have x along a and y in the plane of a and b, and a Born tensor is that of the atom at its site's listed position, with a row for each direction of the field. An element's sites are numbered in the structure's order.", "The listed frequencies are harmonic, at Γ and transverse, with each degenerate set given once. Stability away from Γ wasn't calculated.", "The static permittivity is for a cell that keeps its shape, so it leaves out any part from a piezoelectric strain.", "The values leave out spin–orbit coupling.", "The remaining notes are on the crystal's structure and ground state.", "The gap in r²SCAN+U may be too narrow, but a U on Mo or W can also open a gap in a crystal that is really a metal.", "The magnetic orders were compared without spin–orbit coupling, which is strong on W, and can change which is lowest.", "r²SCAN+U can choose the wrong magnetic order, or give one to a crystal that really has none.", "A U can give moments to a compound with one d electron that really has none, as it does the metal SrVO₃, and VO₂, whose ions really pair."], "caution": "Some of these results are doubtful; see the notes after them.", "values": {"static_permittivity": 8.8, "electronic_permittivity": 3.83, "ionic_permittivity": 4.97, "refractive_index": 1.96, "principal_refractive_indices": [1.748, 1.864, 2.226], "birefringence": 0.478, "reflectance_below_the_gap": 0.105, "electronic_polarisability_Å3_per_formula_unit": 7.57, "static_permittivity_tensor": [[6.55, 0, 0], [0, 11.1, 0], [0, 0, 8.74]], "electronic_permittivity_tensor": [[3.05, 0, 0], [0, 4.95, 0], [0, 0, 3.47]], "born_charges_e": [{"site": "W", "mean": 5.58, "tensor": [[5.18, -0.31, 0.18], [-0.76, 6.23, 0.17], [-0.39, 0.22, 5.31]]}, {"site": "O", "mean": -1.91, "tensor": [[-1.06, 0.56, 0.32], [1.39, -3.29, -1.53], [0.54, -0.91, -1.38]]}, {"site": "F1", "mean": -1.01, "tensor": [[-1.89, 0.16, 0.77], [0.32, -0.52, -0.11], [0.23, -0.02, -0.61]]}, {"site": "F2", "mean": -1.43, "tensor": [[-1.46, -0.53, -1.01], [-0.65, -0.92, -0.59], [-1.42, -0.74, -1.9]]}, {"site": "F3", "mean": -1.24, "tensor": [[-0.78, 0.41, 0.46], [0.41, -1.51, -0.68], [0.44, -0.78, -1.42]]}], "infrared_active_frequencies_cm-1": [90, 103, 105, 111, 122, 133, 146, 147, 172, 178, 191, 193, 198, 218, 218, 228, 232, 246, 252, 273, 275, 278, 303, 305, 317, 340, 351, 362, 370, 375, 467, 469, 515, 624, 641, 646, 661, 664, 693, 745, 913, 919], "permittivity_that_each_adds": [0.23, 0.16, 0.2, 0.07, 0.06, 0.17, 0.09, 0.06, 0.33, 0.02, 0.0, 0.14, 0.04, 0.37, 0.14, 0.29, 0.08, 0.06, 0.22, 0.0, 0.0, 0.08, 0.11, 0.04, 0.1, 0.04, 0.08, 0.12, 0.03, 0.03, 0.22, 0.36, 0.25, 0.13, 0.17, 0.02, 0.0, 0.01, 0.14, 0.29, 0.02, 0.01], "other_optical_frequencies_cm-1": [38, 73, 106, 133, 155, 209, 229, 241, 262, 282, 337, 467, 639, 674, 748], "highest_polar_longitudinal_frequency_cm-1": 927}, "structure": {"cell": {"a": 5.103, "b": 5.556, "c": 9.226}, "sites": [["W", "4a", 0.1521, 0.1273, 0.1424], ["O", "4a", 0.0152, 0.3785, 0.2418], ["F", "4a", 0.0287, 0.898, 0.7407], ["F", "4a", 0.1714, 0.6447, 0.4978], ["F", "4a", 0.2606, 0.8948, 0.0098]], "relaxed_in": "r²SCAN+U (U = 3 eV on W)", "starting_structure": "a calculated one from the Alexandria database"}, "ground_state": {"method": "r²SCAN+U", "program": "dft", "energy_above_hull_meV_per_atom": 0, "magnetic_order": "antiferromagnetic"}, "notes_on_the_results": {"notes": ["Of the 4.97 that the ions add to the mean permittivity, 0.37 comes from the vibration at 218 cm⁻¹ (kinetic energy 68% F and 31% W). The lowest vibration that adds 0.1 or more is at 90 cm⁻¹ (50% W, 40% F and 10% O), and adds 0.23. The polar vibrations' mean frequency, weighted by what each adds and taken over inverse squares, is 190 cm⁻¹.", "The lowest optical vibration's kinetic energy is 56% W and 37% F, and the highest one's 95% O.", "Where the gap without exact exchange is narrow or closed, as it is here, HSE06's electronic permittivity can be far off.", "For comparison, the crystal was relaxed again and calculated wholly in PBEsol, with a U of 6.2 eV on W. Its volume there is 7.3% larger. Its gap on the k-mesh is then 2.21 eV. That gives a mean electronic permittivity of 3.23 and a static one of 8.24, with the lowest vibration at 24 cm⁻¹. That relaxation, and any run in PBEsol with phonons or Berry phases, count in this record's times, but not in its values."]}, "run_times": {"this_property": ["r²SCAN+U finite-difference Γ-point phonons with their ground state (20 atoms, 90 k-points, spin-polarised): 8.6 min on 16 vCPUs (AMD EPYC).", "r²SCAN+U single point with Berry-phase polarisation, 31 runs (20 atoms, 224 k-points, spin-polarised): 21 to 98 s each on 16 vCPUs, summing to 25 min.", "HSE06 single point (20 atoms, 36 k-points, spin-polarised): 6.6 min on 16 vCPUs (Intel Xeon).", "HSE06 DFPT permittivity and Born charges with their ground state (20 atoms, 36 k-points, further k-points of its own for the field's response, spin-polarised): 38 min on 32 vCPUs (Intel Xeon).", "PBEsol+U single point, 4 runs (20 atoms, spin-polarised): from 11 s (18 k-points, light settings) to 20 s (36 k-points) on 4 vCPUs (AMD EPYC), summing to 61 s.", "PBEsol+U single point (20 atoms, 150 k-points, spin-polarised): 26 s on 16 vCPUs (AMD EPYC).", "PBEsol+U search for the lowest filling of the orbitals, 2 runs (20 atoms, spin-polarised, light settings): 9 s (8 k-points) and 63 s (12 k-points) on 4 vCPUs (AMD EPYC).", "PBEsol+U relaxation, 2 runs (20 atoms, 36 k-points, spin-polarised): 11 s (2 steps) and 41 s (15 steps) on 16 vCPUs (AMD EPYC).", "PBEsol+U single point with band energies, 2 runs (20 atoms, 150 k-points, spin-polarised): 25 s (bands at 34 k-points) and 41 s (bands at 92 k-points) on 16 vCPUs (AMD EPYC).", "PBEsol+U DFPT Γ-point phonons, permittivity and Born charges with their ground state (20 atoms, 75 k-points, further k-points of its own for the field's response, spin-polarised): 2.2 min on 16 vCPUs (AMD EPYC).", "Together these used 33 vCPU-hours."]}}